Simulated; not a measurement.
{"formula": "Lu2Mo3Si4", "space_group": "Pnma", "property": "electric field gradients and quadrupole couplings", "method": {"name": "r²SCAN", "program": "dft", "known_error": "In our tests on 74 crystals, 83 quadrupole couplings of various elements lay typically 10% from the measured ones, and within 25% four times in five, though small ones can be far off."}, "notes": ["The gradients are for atoms at rest. Vzz is the tensor's principal value of largest size. A coupling is the size of eQVzz/h, for the isotope's tabulated quadrupole moment Q (Stone, IAEA, INDC(NDS)-0833, 2021). A site's number counts its element's sites in the structure's order.", "Spin–orbit coupling is left out, which can move the gradients at and beside Lu. In our tests it moved some heavy elements' by next to nothing, and Bi's in Bi₂Se₃ by over half."], "caution": "Some of these results are doubtful; see the notes after them.", "values": {"sites": {"Lu": {"Vzz_1e21_V_per_m2": -6.38, "asymmetry": 0.98, "isotope": "175Lu", "quadrupole_coupling_size_MHz": 538, "highest_NQR_line_MHz": 103}, "Mo1": {"Vzz_1e21_V_per_m2": 2.31, "asymmetry": 0.48, "isotope": "95Mo", "quadrupole_coupling_size_MHz": 1.23, "highest_NQR_line_MHz": 0.354}, "Mo2": {"Vzz_1e21_V_per_m2": 4.72, "asymmetry": 0.81, "isotope": "95Mo", "quadrupole_coupling_size_MHz": 2.51, "highest_NQR_line_MHz": 0.685}, "Si1": {"Vzz_1e21_V_per_m2": 1.87, "asymmetry": 0.53}, "Si2": {"Vzz_1e21_V_per_m2": 2.73, "asymmetry": 0.98}, "Si3": {"Vzz_1e21_V_per_m2": -2.4, "asymmetry": 0.75}}}, "structure": {"cell": {"a": 6.64, "b": 12.771, "c": 6.863}, "sites": [["Lu", "8d", 0.0023, 0.0938, 0.1686], ["Mo", "4c", 0.1656, 0.25, 0.4963], ["Mo", "8d", 0.1699, 0.6239, 0.3328], ["Si", "4c", 0.0345, 0.25, 0.8688], ["Si", "4c", 0.3006, 0.25, 0.132], ["Si", "8d", 0.1609, 0.046, 0.5397]], "relaxed_in": "r²SCAN", "starting_structure": "a calculated one from the Materials Project"}, "ground_state": {"method": "r²SCAN", "program": "dft", "energy_above_hull_meV_per_atom": 0, "magnetic_order": "none"}, "notes_on_the_results": {"notes": ["At Mo1, Mo2, Si1, Si2 and Si3, a coarser mesh of k-points may change the gradient by up to a quarter, or by 0.04 × 10²¹ V/m² where it is small.", "Where the asymmetry is near 1, Vzz's sign and axis say little.", "The remaining notes are on the crystal's structure and ground state.", "Learned potentials relaxed some other structures of this formula and put them higher, and DFT didn't calculate them, so one may still be lower."]}, "run_times": {"this_property": ["r²SCAN single point with electric field gradients, 2 runs (36 atoms): 24 s (100 k-points) and 52 s (180 k-points) on 16 vCPUs (AMD EPYC)."]}}